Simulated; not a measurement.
{"formula": "WMoSe2S2", "space_group": "P-3m1", "property": "lattice thermal conductivity", "of": {"temperature_K": 600}, "method": {"name": "the phonons' Boltzmann equation with three-phonon, four-phonon and isotope scattering, and wave-like tunnelling between branches, on forces from r²SCAN+rVV10", "program": "The DFT code, phono3py 4.13 and FourPhonon 1.3, with our own scripts for the force constants", "known_error": "In our test of r²SCAN+rVV10 near 300 K on 14 crystals of layers or chains, and none of molecules, it was typically a factor of 1.4 from the measured value, and mostly too high."}, "notes": ["The conductivity is a mean over directions, for the perfect lattice as it is at 0 K, whether or not that survives to this temperature.", "The force constants were fitted to the forces in 90 randomly displaced supercells, with Born charges found by perturbation theory with r²SCAN.", "Across weak bonds the value is the least sure: in three layered crystals, other random supercells moved it by 11 to 24%, and the ratio of the best direction to the worst by up to 37%.", "The strongest bonds set the cubic forces' share, which says little of a loosely held atom.", "The carriers' medians are weighted by the heat that each mode carries, and that of the free path needn't be the product of the other two. These medians follow whichever modes still carry the heat, so more scattering can raise them.", "The carriers' speed along a direction is only its part that way, and the figures that name no direction are of the mean.", "Branches are counted from the lowest at each wavevector.", "The phonons' mesh has 675 wavevectors, and a listed mode's share of the heat is that of all its equivalent wavevectors together. The modes nearest Γ also stand for the longer waves that the mesh misses, so their shares, and those of the lowest frequencies, depend on the mesh.", "The grains' walls are taken to scatter every phonon. The values by axis within one grain include tunnelling.", "The crystal is taken as perfectly ordered, and any mixing of its elements on one kind of site, as in a solid solution, would usually lower the conductivity, and greatly if their masses differ widely.", "An element's sites are numbered in the order in which the structure lists them.", "Wavevectors q are in the reciprocal axes of the conventional cell.", "The values leave out spin–orbit coupling."], "caution": "Some of these results are doubtful; see the notes after them.", "structure": {"cell": {"a": 3.232, "c": 25.626}, "sites": [["W", "2d", "1/3", "2/3", 0.1209], ["Mo", "2d", "1/3", "2/3", 0.6291], ["Se", "2d", "1/3", "2/3", 0.3052], ["Se", "2d", "1/3", "2/3", 0.4366], ["S", "2d", "1/3", "2/3", 0.8189], ["S", "2d", "1/3", "2/3", 0.9393]], "relaxed_in": "r²SCAN+rVV10", "starting_structure": "a calculated one from the Alexandria database"}, "values": {"conductivity_W_per_m_K": 29, "conductivity_by_axis_W_per_m_K": {"a": 42, "b": 42, "c": 1.0}, "isotopically_pure_conductivity_W_per_m_K": 31, "conductivity_in_100_nm_grains_W_per_m_K": 15, "conductivity_by_axis_within_one_100_nm_grain_W_per_m_K": {"a": 22, "b": 22, "c": 0.46}, "frequency_below_which_heat_is_carried_in_100_nm_grains_cm-1": {"50%": 102, "90%": 142}, "percent_of_heat_by_the_lowest_three_branches_in_100_nm_grains": 23, "lattice_thermal_diffusivity_mm2_per_s": 14, "isochoric_heat_capacity_MJ_per_m3_K": 2.07, "heat_carriers": {"median_free_path_nm": 100, "median_speed_km_per_s": 2.9, "median_lifetime_ps": 26, "percent_of_heat_capacity_that_carries_half_the_heat": 4.8}, "heat_carriers_along_the_best_direction": {"median_speed_km_per_s": 2.5, "median_lifetime_ps": 26, "percent_of_heat_capacity_that_carries_half_the_heat": 2.7}, "heat_carriers_along_the_worst_direction": {"median_speed_km_per_s": 1.4, "median_lifetime_ps": 67, "percent_of_heat_capacity_that_carries_half_the_heat": 0.05}, "frequency_below_which_heat_is_carried_cm-1": {"50%": 90, "90%": 136}, "percent_of_heat_by_frequency_cm-1": {"0 to 40": 9, "40 to 60": 20, "60 to 80": 13, "80 to 100": 13, "100 to 120": 18, "120 to 140": 18, "140 to 160": 5, "over 160": 3}, "percent_of_heat_by_branch": {"1": 7, "2": 6, "3": 8, "4": 8, "5": 6, "6": 6, "7 to 36": 59}, "modes_that_carry_the_most_heat": [{"branch": 9, "at": "q = (1/15, 0, 1/3)", "equivalent_wavevectors": 6, "frequency_cm-1": 44, "speed_km_per_s": 5.2, "lifetime_ps": 58, "percent_of_heat": 1.7}, {"branch": 9, "at": "q = (0, 1/15, 1/3)", "equivalent_wavevectors": 6, "frequency_cm-1": 44, "speed_km_per_s": 5.1, "lifetime_ps": 54, "percent_of_heat": 1.6}, {"branch": 9, "at": "q = (1/15, 0, 0)", "equivalent_wavevectors": 6, "frequency_cm-1": 44, "speed_km_per_s": 4.2, "lifetime_ps": 49, "percent_of_heat": 1.3}, {"branch": 9, "at": "q = (1/15, 2/15, 1/3)", "equivalent_wavevectors": 12, "frequency_cm-1": 105, "speed_km_per_s": 3.8, "lifetime_ps": 33, "percent_of_heat": 0.8}, {"branch": 10, "at": "q = (1/15, 0, 1/3)", "equivalent_wavevectors": 6, "frequency_cm-1": 46, "speed_km_per_s": 5.1, "lifetime_ps": 44, "percent_of_heat": 0.8}, {"branch": 10, "at": "q = (0, 1/15, 1/3)", "equivalent_wavevectors": 6, "frequency_cm-1": 46, "speed_km_per_s": 5.1, "lifetime_ps": 44, "percent_of_heat": 0.8}, {"branch": 11, "at": "q = (1/15, 0, 0)", "equivalent_wavevectors": 6, "frequency_cm-1": 48, "speed_km_per_s": 4.8, "lifetime_ps": 41, "percent_of_heat": 0.7}, {"branch": 2, "at": "q = (1/15, 0, 0)", "equivalent_wavevectors": 6, "frequency_cm-1": 27, "speed_km_per_s": 3.3, "lifetime_ps": 54, "percent_of_heat": 0.7}], "heat_capacity_weighted_anharmonic_linewidth_percent_of_frequency": 0.5, "cubic_forces_at_classical_thermal_displacements_percent_of_harmonic": 17, "four_phonon_percent_of_heat_carrying_phonons_scattering": 7, "tunnelling_percent_of_conductivity": 0}, "ground_state": {"method": "r²SCAN+rVV10", "program": "dft", "energy_above_hull_meV_per_atom": 13, "magnetic_order": "none"}, "notes_on_the_results": {"notes": ["The conductivity would be 13% higher without four-phonon scattering, and 22% lower in the relaxation-time approximation.", "Our own correction for the longest sound waves, which phono3py's mesh samples poorly, gives 4% of the conductivity.", "By the fitted force constants, the lowest optical mode at Γ is 17 cm⁻¹, moving the atoms mostly perpendicular to c, with 40% of its kinetic energy on W, 29% on Se (15% on Se1 and 14% on Se2), 17% on Mo and 14% on S; and the lowest mode of the waves that double the cell, at A, is 9 cm⁻¹, moving the atoms mostly perpendicular to c, with 53% of its kinetic energy on Se (27% on Se2 and 26% on Se1), 32% on Mo and 11% on W. Under 40 cm⁻¹ the fit can be off by tens of cm⁻¹, and can hide a weak instability. A mode can be low because its atoms are heavy, so these shares needn't show which atom is held most loosely.", "In its harmonic spectrum, by frozen waves, a mode at Γ or on the zone's boundary is too soft, beside the calculation's noise, to be sure of its frequency or that it's real.", "The remaining notes are on the crystal's structure and ground state.", "The crystal's relaxation began in space group P3m1 with 12 atoms in the primitive cell, and ended within 0.03 Å of the higher symmetry of space group P-3m1.", "At its size, the gap in r²SCAN+rVV10 is typically 20 to 40% too narrow, by our tests, and can be under half the real one."]}, "run_times": {"this_property": ["Drawing of randomly displaced supercells: 1 s on 4 vCPUs (Intel Xeon).", "r²SCAN+rVV10 single point, 94 runs: from 5 s (36 atoms, 10 k-points) to 26 s (60 atoms, 12 k-points) on 16 vCPUs (AMD EPYC), summing to 24 min.", "r²SCAN DFPT permittivity and Born charges with their ground state (12 atoms, 144 k-points, further k-points of its own for the field's response): 37 s on 16 vCPUs (AMD EPYC).", "phono3py and FourPhonon, phonon Boltzmann transport with three-phonon scattering and randomly sampled four-phonon processes, after a fit of force constants to given forces (12 atoms, 675 three-phonon q-points): 4.6 min on 16 vCPUs (AMD EPYC).", "Together these used 7.7 vCPU-hours."]}}